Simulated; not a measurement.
{"material": "amorphous SiO₂/largely crystalline HfO₂ with an oxide layer of 50% Tc and 50% Yb", "family": "dipole layers between amorphous silica and largely crystalline hafnia", "design": {"dopant": "Tc", "codopant": "Yb", "share": 50}, "added_cations_1e14_per_cm2": {"Tc": 3.63, "Yb": 3.63}, "method": "Learned potentials made this structure. NEP89 quenched the two films, and PET-MAD relaxed them, and then, with every mass set to 25 u, melted the middle of the stack at 5000 K, held it at 3200 K for 4.5 ps, cooled it to 1400 K in 9 ps and then to 100 K, and relaxed it. r²SCAN in VASP at 420 eV (PAW, Γ point, dipole correction) then relaxed it for up to 12 steps, towards 0.12 eV/Å. Atoms tagged 0 stayed where the potentials put them, and those tagged 2 moved as one body. A threshold shift is the vacuum step of a blank, which is the same stack with a layer of HfO₂, less this stack's. The learned potential is poor for open 4f shells, so it melted Lu in place of Yb, and only the DFT relaxation tells the two apart. There Yb is trivalent, with its 4f electrons held in the core, so their levels are left out of the gap. In trials with Tc alone, no chain of bonds joined the silica to the hafnia in 8 of 11 cells. The shift of such a cell is that of two separate faces with the oxide between them, and not of a bonded gate stack. Our DFT code has no PAW file of Eu, Gd or Yb with 4f in the core, so VASP calculated these cells. The undoped ones are our DFT code's.", "check_against_measurements": "This method missed its check: for six elements, differences between mean shifts were 0.32 V off, where 0.25 was allowed and predicting no change gives 0.44. That supports a large change's direction, and not its size. The other quantities are unchecked. No measured shift was compared for Tc. No measured shift was compared for Yb.", "limits": "There is no silicon channel, gate metal or fixed charge, and the layer was put at the interface by hand. The potentials have no explicit long-range electrostatics. PET-MAD's energies favour large dipoles more than r²SCAN's do, so it probably exaggerates differences between layers. The slab's free faces can set its gap. The melt's height is fixed by an assumed volume for each oxide, which the added thickness mostly repeats.", "note": "This is one small glass. Its step scatters from glass to glass by 0.6 to 1.2 V, depending on the layer, so only the mean of many is a prediction. A state's shares are of its weight inside VASP's PAW spheres, and another division would give other shares.", "zero_of_the_shifts": "The blank only adds HfO₂ to HfO₂, which should shift nothing, yet its vacuum step lies 0.26 ± 0.05 V from that of the stack with no layer, for an unknown cause. So the zero of these shifts is unsure by about that much, and those from the blank were mostly more negative than the measured ones.", "left_out_of_the_mean_because": "the gap was under 0.2 eV", "r2SCAN": {"vacuum_step_hafnia_less_silica_eV": -2.595, "slab_gap_eV": 0.013, "highest_filled_state_shares": {"Si": 0.0, "O": 0.89, "Hf": 0.0, "Yb": 0.09, "Tc": 0.01}, "lowest_empty_state_shares": {"Si": 0.0, "O": 0.32, "Hf": 0.06, "Yb": 0.0, "Tc": 0.63}, "threshold_shift_V": 0.29, "largest_force_left_eV_per_angstrom": 1.468, "dopants": {"Tc": {"effective_coordination_number": 4.21, "oxygen_bond_angstrom": 1.749, "share_of_its_oxygens_on_Si": 0.06, "share_of_its_oxygens_on_Hf": 0.5}, "Yb": {"effective_coordination_number": 4.56, "oxygen_bond_angstrom": 2.162, "share_of_its_oxygens_on_Si": 0.67, "share_of_its_oxygens_on_Hf": 0.17}}, "Si_O_Si_bridges": 41, "oxygens_on_one_Si": 14, "O_O_bonds": 0}, "structure_from_the_learned_potentials": {"cell_angstrom": [10.5, 10.5, 31.0], "elements": "Si O Si Si Si O O Si O O Si O O O O O Si O Si O O O O Si O Si Si O O O O Si O O O Si Si Si O O O Si Si Si Si O Si O O O O O O Si O O Si O O O O O O O O O Si O O Si O O Hf Hf O O O O Hf O Hf O O O O O O O Hf O O O O Hf Hf O O O Hf Hf O O Hf Hf O O O Hf O O O O O O O Hf Hf O Hf O O O O O O O O Hf O Hf O Hf Hf O O Hf O Hf O Hf O Hf Hf O Yb Yb O O Yb O O O O O Tc Tc O O O Yb O Tc O O O O O O Tc O O O", "tags": "0001010000011000011101010110001101000011101101101010110000110100111010112122212111221112112122221221222122112211222122111122111212112112212211111111111111111111111111111111", "positions_angstrom": [[4.517, 4.554, 6.355], [3.075, 4.313, 7.048], [4.161, 9.939, 6.372], [6.648, 7.784, 12.318], [8.043, 7.101, 6.437], [4.17, 0.718, 10.429], [4.951, 3.144, 5.698], [3.866, 0.668, 8.853], [1.1, 3.578, 8.715], [8.564, 9.489, 8.803], [5.426, 1.963, 6.715], [9.714, 8.46, 11.252], [1.024, 9.534, 12.788], [9.339, 2.092, 8.443], [1.422, 2.11, 6.607], [8.844, 5.83, 5.841], [1.598, 0.598, 7.188], [6.542, 8.879, 13.515], [4.267, 1.509, 11.894], [8.464, 0.348, 11.053], [9.036, 8.365, 6.499], [3.866, 3.076, 11.842], [6.899, 2.22, 7.281], [2.202, 6.547, 13.721], [2.257, 0.732, 8.666], [4.327, 6.815, 10.66], [8.511, 9.373, 10.489], [7.51, 6.721, 7.935], [4.508, 1.939, 8.069], [8.569, 0.456, 6.546], [7.394, 4.138, 14.193], [7.851, 4.822, 12.806], [5.689, 4.797, 7.461], [3.456, 5.445, 10.802], [2.621, 10.382, 6.152], [6.006, 6.187, 8.234], [9.541, 4.578, 6.556], [8.461, 1.982, 7.062], [3.335, 8.051, 10.448], [5.594, 6.297, 9.771], [7.199, 8.484, 10.951], [9.264, 9.726, 7.336], [2.99, 4.414, 11.935], [7.087, 9.894, 14.717], [1.624, 3.633, 7.162], [3.08, 0.718, 12.744], [0.048, 8.222, 12.623], [5.227, 0.574, 5.9], [5.066, 7.39, 12.049], [0.638, 4.596, 6.297], [1.441, 3.983, 11.875], [5.017, 7.252, 7.513], [9.999, 4.043, 16.091], [9.092, 7.764, 15.516], [9.304, 4.631, 8.19], [4.519, 5.859, 5.364], [5.155, 7.275, 5.886], [0.322, 10.137, 7.381], [7.426, 6.413, 12.687], [5.689, 1.225, 12.475], [6.736, 7.377, 5.503], [3.033, 7.85, 14.033], [4.384, 8.617, 5.465], [4.37, 9.854, 8.011], [7.383, 3.773, 11.706], [9.777, 3.478, 10.617], [10.381, 3.663, 12.098], [8.979, 3.137, 6.04], [6.872, 2.351, 17.021], [10.008, 3.449, 9.075], [9.542, 4.837, 12.828], [10.062, 7.881, 16.829], [3.81, 2.96, 24.116], [0.597, 9.333, 20.482], [9.054, 1.549, 23.631], [3.812, 1.587, 25.591], [2.063, 4.078, 23.814], [3.962, 8.038, 21.934], [0.312, 2.963, 24.112], [3.841, 2.353, 21.937], [5.572, 6.48, 21.512], [10.215, 2.233, 12.854], [5.559, 1.549, 23.63], [3.808, 6.847, 25.561], [2.166, 4.323, 17.098], [7.396, 5.377, 21.291], [7.309, 7.952, 21.962], [2.065, 9.334, 23.802], [2.142, 6.163, 21.464], [3.958, 5.494, 21.901], [7.311, 4.408, 25.635], [0.322, 2.796, 21.954], [3.807, 4.405, 25.636], [0.314, 8.218, 24.082], [5.559, 5.556, 25.2], [9.059, 4.075, 23.82], [9.249, 10.143, 20.099], [3.817, 9.644, 25.62], [9.064, 0.293, 25.208], [8.997, 6.646, 21.54], [5.559, 4.075, 23.824], [0.313, 4.408, 25.629], [7.314, 8.214, 24.087], [9.113, 6.504, 17.983], [0.31, 6.847, 25.554], [5.556, 6.802, 23.608], [6.757, 10.171, 18.546], [0.442, 3.892, 19.939], [5.568, 9.332, 23.805], [2.063, 6.807, 23.604], [3.934, 6.696, 17.85], [0.727, 2.085, 17.203], [7.308, 1.59, 25.592], [0.315, 9.645, 25.62], [0.313, 1.589, 25.581], [9.122, 1.322, 21.451], [3.815, 8.215, 24.084], [7.308, 6.848, 25.563], [5.663, 1.512, 21.495], [1.3, 5.887, 14.993], [9.727, 7.958, 14.017], [9.028, 2.782, 19.979], [9.055, 6.804, 23.605], [7.317, 9.644, 25.626], [5.899, 2.338, 19.695], [10.486, 5.28, 18.565], [2.207, 4.564, 20.354], [2.062, 5.556, 25.193], [3.794, 9.084, 18.563], [7.308, 2.961, 24.117], [0.108, 8.024, 21.921], [7.254, 3.777, 19.941], [9.06, 5.555, 25.195], [3.112, 5.257, 13.33], [7.28, 2.763, 21.946], [5.566, 0.293, 25.209], [2.067, 1.551, 23.629], [7.316, 9.261, 20.181], [9.063, 9.332, 23.803], [2.066, 0.293, 25.206], [8.751, 7.579, 19.712], [1.998, 1.635, 21.465], [5.765, 0.88, 17.407], [7.362, 0.251, 21.58], [1.168, 0.944, 13.648], [3.218, 9.031, 12.313], [5.537, 7.82, 19.979], [1.723, 0.177, 15.757], [7.619, 4.116, 16.181], [0.395, 0.291, 21.834], [1.713, 3.01, 14.73], [7.819, 4.875, 18.326], [7.995, 0.587, 14.171], [7.961, 8.896, 15.674], [1.795, 0.792, 17.372], [1.164, 4.269, 15.766], [5.565, 4.926, 16.732], [1.414, 2.08, 19.638], [3.495, 1.198, 17.61], [7.706, 1.728, 12.405], [2.111, 7.767, 20.175], [3.837, 8.96, 20.222], [2.518, 10.226, 20.77], [1.119, 6.964, 12.546], [8.475, 6.275, 15.94], [0.058, 5.428, 21.366], [5.481, 5.183, 19.604], [1.161, 10.058, 18.401], [5.466, 6.061, 18.028], [5.879, 10.438, 15.699], [6.66, 7.244, 17.7], [5.09, 10.215, 20.704]]}, "structure_after_r2SCAN": {"cell_angstrom": [10.5, 10.5, 31.0], "elements": "Si O Si Si Si O O Si O O Si O O O O O Si O Si O O O O Si O Si Si O O O O Si O O O Si Si Si O O O Si Si Si Si O Si O O O O O O Si O O Si O O O O O O O O O Si O O Si O O Hf Hf O O O O Hf O Hf O O O O O O O Hf O O O O Hf Hf O O O Hf Hf O O Hf Hf O O O Hf O O O O O O O Hf Hf O Hf O O O O O O O O Hf O Hf O Hf Hf O O Hf O Hf O Hf O Hf Hf O Yb Yb O O Yb O O O O O Tc Tc O O O Yb O Tc O O O O O O Tc O O O", "tags": "0001010000011000011101010110001101000011101101101010110000110100111010112122212111221112112122221221222122112211222122111122111212112112212211111111111111111111111111111111", "positions_angstrom": [[4.517, 4.554, 6.355], [3.075, 4.313, 7.048], [4.161, 9.939, 6.372], [6.682, 7.818, 12.41], [8.043, 7.101, 6.437], [4.162, 0.757, 10.443], [4.951, 3.144, 5.698], [3.866, 0.668, 8.853], [1.1, 3.578, 8.715], [8.564, 9.489, 8.803], [5.426, 1.963, 6.715], [9.811, 8.502, 11.306], [1.108, 9.611, 12.915], [9.339, 2.092, 8.443], [1.422, 2.11, 6.607], [8.844, 5.83, 5.841], [1.598, 0.598, 7.188], [6.541, 8.966, 13.569], [4.294, 1.562, 11.88], [8.433, 0.286, 11.11], [9.036, 8.365, 6.499], [3.866, 3.12, 11.837], [6.899, 2.22, 7.281], [2.272, 6.576, 13.804], [2.257, 0.732, 8.666], [4.38, 6.869, 10.698], [8.556, 9.324, 10.486], [7.51, 6.721, 7.935], [4.508, 1.939, 8.069], [8.569, 0.456, 6.546], [7.483, 4.266, 14.392], [7.95, 4.923, 13.001], [5.689, 4.797, 7.461], [3.47, 5.53, 10.854], [2.621, 10.382, 6.152], [6.006, 6.187, 8.234], [9.541, 4.578, 6.556], [8.461, 1.982, 7.062], [3.419, 8.145, 10.542], [5.603, 6.327, 9.779], [7.279, 8.409, 11.011], [9.264, 9.726, 7.336], [2.999, 4.462, 11.941], [7.116, 9.955, 14.787], [1.624, 3.633, 7.162], [3.145, 0.786, 12.81], [0.128, 8.302, 12.696], [5.227, 0.574, 5.9], [5.124, 7.385, 12.114], [0.638, 4.596, 6.297], [1.453, 4.038, 11.846], [5.017, 7.252, 7.513], [10.008, 4.221, 16.376], [9.17, 7.864, 15.59], [9.304, 4.631, 8.19], [4.519, 5.859, 5.364], [5.155, 7.275, 5.886], [0.322, 10.137, 7.381], [7.478, 6.477, 12.856], [5.729, 1.322, 12.467], [6.736, 7.377, 5.503], [3.14, 7.852, 14.133], [4.384, 8.617, 5.465], [4.37, 9.854, 8.011], [7.437, 3.832, 11.934], [9.755, 3.495, 10.636], [10.409, 3.702, 12.098], [8.979, 3.137, 6.04], [6.909, 2.511, 17.159], [10.008, 3.449, 9.075], [9.619, 4.885, 12.894], [10.132, 8.066, 16.91], [3.948, 3.298, 24.251], [0.706, 9.688, 20.648], [9.191, 1.887, 23.765], [3.95, 1.925, 25.725], [2.201, 4.416, 23.948], [4.062, 8.35, 22.093], [0.449, 3.301, 24.246], [3.974, 2.653, 22.089], [5.73, 6.815, 21.693], [10.284, 2.295, 12.91], [5.697, 1.887, 23.765], [3.946, 7.185, 25.696], [2.096, 4.512, 17.373], [7.561, 5.721, 21.482], [7.452, 8.279, 22.097], [2.203, 9.672, 23.937], [2.322, 6.567, 21.63], [4.11, 5.847, 22.078], [7.449, 4.746, 25.769], [0.477, 3.12, 22.118], [3.945, 4.743, 25.771], [0.452, 8.555, 24.217], [5.697, 5.894, 25.335], [9.197, 4.412, 23.954], [9.387, 10.512, 20.246], [3.954, 9.981, 25.755], [9.201, 0.631, 25.343], [9.167, 6.966, 21.71], [5.696, 4.413, 23.959], [0.451, 4.746, 25.764], [7.451, 8.552, 24.221], [9.156, 6.826, 18.149], [0.448, 7.185, 25.689], [5.694, 7.14, 23.743], [6.802, 10.443, 18.77], [0.612, 4.261, 20.192], [5.706, 9.67, 23.94], [2.201, 7.145, 23.739], [4.201, 7.099, 18.006], [0.81, 2.252, 17.448], [7.446, 1.927, 25.726], [0.453, 9.983, 25.755], [0.45, 1.926, 25.716], [9.251, 1.681, 21.612], [3.953, 8.553, 24.218], [7.446, 7.186, 25.697], [5.802, 1.862, 21.657], [1.368, 5.941, 15.109], [9.801, 8.013, 14.087], [9.173, 3.144, 20.175], [9.193, 7.142, 23.74], [7.455, 9.982, 25.76], [6.056, 2.692, 19.884], [10.465, 5.592, 18.844], [2.364, 5.049, 20.44], [2.2, 5.894, 25.328], [4.013, 9.518, 18.722], [7.446, 3.299, 24.252], [0.267, 8.361, 22.056], [7.401, 4.112, 20.148], [9.198, 5.893, 25.33], [3.099, 5.244, 13.379], [7.424, 3.079, 22.112], [5.704, 0.631, 25.344], [2.204, 1.889, 23.763], [7.539, 9.591, 20.354], [9.201, 9.67, 23.938], [2.204, 0.631, 25.341], [8.922, 7.923, 19.898], [2.14, 1.927, 21.647], [5.827, 1.03, 17.496], [7.482, 0.585, 21.691], [1.258, 1.052, 13.734], [3.318, 9.064, 12.427], [5.631, 8.187, 20.174], [1.836, 0.365, 15.896], [7.679, 4.298, 16.414], [0.51, 0.624, 21.98], [1.669, 3.102, 14.985], [7.86, 5.181, 18.501], [8.047, 0.624, 14.223], [7.98, 8.936, 15.713], [1.915, 0.988, 17.499], [1.157, 4.396, 16.001], [5.712, 5.246, 16.958], [1.576, 2.47, 19.862], [3.603, 1.441, 17.728], [7.776, 1.705, 12.464], [2.306, 8.155, 20.291], [3.992, 9.296, 20.387], [2.65, 10.54, 20.927], [1.208, 7.046, 12.641], [8.57, 6.398, 16.094], [0.248, 5.776, 21.632], [5.636, 5.568, 19.834], [1.292, 10.301, 18.59], [5.706, 6.415, 18.234], [5.954, 10.541, 15.808], [6.934, 7.576, 17.959], [5.139, 10.577, 20.933]]}, "run_times": ["melt and quench of 2 cells with the learned potential PET-MAD, 64 runs (172 atoms): 3,918 to 6,129 s each on 4 vCPUs (AMD EPYC).", "r²SCAN relaxation in VASP, 125 runs (172 atoms): 1,512 to 23,569 s each on 16 vCPUs (AMD EPYC, Intel Xeon).", "HSE06 single point in VASP, 4 runs (172 atoms): 1,584 to 2,868 s each on 16 vCPUs (AMD EPYC).", "r²SCAN relaxation in VASP, with no result as it passed its time limit, 2 runs: 24,004 s each on 16 vCPUs (AMD EPYC)."]}